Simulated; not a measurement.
{"material": "amorphous Ba₀.₅Ta₀.₅O₁.₂₇N₀.₃₂ on 4H-SiC", "family": "amorphous insulators on GaN and silicon carbide", "design": {"channel": "4H-SiC", "host": "Ba", "guest": "Ta", "share": 0.5, "nitrogen": 0.2}, "what": "one periodic stack of amorphous Ba₀.₅Ta₀.₅O₁.₂₇N₀.₃₂ and 4H-SiC(0001), with two interfaces", "formula": "Ba17Ta17C120H24N13O52Si120", "method": "Quenched from the melt with the learned potential PET-MAD, and partly relaxed in r²SCAN with the channel's inner planes held. The barriers use this stack's line-up, HSE06 edges for the channel, and dielectric-dependent PBE0 edges for the vibrating glass. The channel is two mirrored halves, whose backs are capped with hydrogen and face each other across a gap.", "check_against_measurements": {"summary": "Barriers for holes were compared with 18 photoemission values from three groups, mostly of simple oxides on GaN. A change of insulator within one group's values was 0.63 eV off, against 1.03 eV for predicting no change, but among the metal oxides alone it was hardly better than predicting no change. Barriers for electrons failed the same check (1.6 eV off, no better than no change), and oxynitrides, the interface's own dipole and the other properties are unchecked.", "properties": {"barrier for holes": {"bar": "missed, with an error in a change of 0.63 eV, where 0.5 was allowed and predicting no change gives 1.03", "least_change_taken_as_resolved": "0.65 eV"}}, "failed": {"barrier for electrons": "an error in a change of 1.63 eV, against a bar of 0.50 and 1.60 for predicting no change"}}, "known_limit": "Against 12 measured cases on GaN and SiC, ten of this method's conduction edges were within about 0.8 eV, as often high as low. MgO's was about 3 eV too low, and that of an oxide of Al and Ti 1.5 eV too high. So a change in the barrier for electrons between insulators was no better than predicting none.", "caveats": ["By our own rule, a cell is partly crystallised if its cations' strongest Bragg peak is over half a perfect crystal's. Glassy ones have 0.15 to 0.4 of it, and some lie between.", "The hybrid's gaps of these glasses can miss those of real films by about 2 eV either way. Silica's is 9.9 eV against a measured 8.9 (Afanas'ev and Stesmans, 2000), and MgO's barriers on GaN are 2.3 eV for holes and 0.1 for electrons, against a measured 1.2 and 2.8 (Supardan and colleagues, 2019)."], "quench_ps": 13.8, "partly_crystallised": false, "strongest_bragg_peak_of_the_cations": 0.258, "barriers_ev": {"electrons": 0.673, "holes": 1.258}, "r2scan_gap_at_one_k_point_ev": 0.891, "largest_force_left_ev_angstrom": 0.721, "structure_from_learned_potential": {"lattice_angstrom": [[9.228, 5.328, 0.0], [-9.228, 5.328, 0.0], [0.0, 0.0, 48.486]], "sites_fractional": [["Si", 0.999, 0.4982, 0.5665], ["Si", 0.1724, 0.8361, 0.5654], ["Si", 0.0011, 0.9995, 0.5573], ["Si", 0.159, 0.3268, 0.5634], ["Si", 0.3291, 0.6637, 0.5647], ["Si", 0.3349, 0.1655, 0.5643], ["Si", 0.4929, 0.4948, 0.5675], ["Si", 0.6615, 0.8291, 0.5668], ["Si", 0.5035, 0.0014, 0.5653], ["Si", 0.6695, 0.3375, 0.565], ["Si", 0.8358, 0.6674, 0.5673], ["Si", 0.8327, 0.1701, 0.5651], ["C", 0.1652, 0.6672, 0.5525], ["C", 0.3366, 0.0002, 0.5518], ["C", 0.1684, 0.1646, 0.5506], ["C", 0.3295, 0.4974, 0.5519], ["C", 0.4992, 0.8323, 0.5525], ["C", 0.5002, 0.3333, 0.5527], ["C", 0.6655, 0.6648, 0.5542], ["C", 0.8315, 0.9987, 0.5536], ["C", 0.6668, 0.1682, 0.5519], ["C", 0.8344, 0.5025, 0.5525], ["C", 0.0025, 0.8328, 0.5525], ["C", 0.9961, 0.3319, 0.5512], ["Si", 0.1664, 0.6665, 0.5135], ["Si", 0.3345, 0.9999, 0.5131], ["Si", 0.1679, 0.167, 0.5119], ["Si", 0.3331, 0.5002, 0.5134], ["Si", 0.4994, 0.8326, 0.5135], ["Si", 0.5005, 0.3339, 0.5136], ["Si", 0.6656, 0.6655, 0.5144], ["Si", 0.832, 0.9996, 0.5129], ["Si", 0.6666, 0.1676, 0.5132], ["Si", 0.8332, 0.5003, 0.5137], ["Si", 0.0004, 0.8321, 0.5127], ["Si", 0.9989, 0.3339, 0.513], ["C", 0.1667, 0.5, 0.5004], ["C", 0.3333, 0.8333, 0.5004], ["C", 0.1667, 1.0, 0.5004], ["C", 0.3333, 0.3333, 0.5004], ["C", 0.5, 0.6667, 0.5004], ["C", 0.5, 0.1667, 0.5004], ["C", 0.6667, 0.5, 0.5004], ["C", 0.8333, 0.8333, 0.5004], ["C", 0.6667, 1.0, 0.5004], ["C", 0.8333, 0.3333, 0.5004], ["C", 0.0, 0.6667, 0.5004], ["C", 0.0, 0.1667, 0.5004], ["Si", 0.1667, 0.5, 0.4613], ["Si", 0.3333, 0.8333, 0.4613], ["Si", 0.1667, 1.0, 0.4613], ["Si", 0.3333, 0.3333, 0.4613], ["Si", 0.5, 0.6667, 0.4613], ["Si", 0.5, 0.1667, 0.4613], ["Si", 0.6667, 0.5, 0.4613], ["Si", 0.8333, 0.8333, 0.4613], ["Si", 0.6667, 1.0, 0.4613], ["Si", 0.8333, 0.3333, 0.4613], ["Si", 0.0, 0.6667, 0.4613], ["Si", 0.0, 0.1667, 0.4613], ["C", 0.1667, 0.6667, 0.4483], ["C", 0.3333, 0.0, 0.4483], ["C", 0.1667, 0.1667, 0.4483], ["C", 0.3333, 0.5, 0.4483], ["C", 0.5, 0.8333, 0.4483], ["C", 0.5, 0.3333, 0.4483], ["C", 0.6667, 0.6667, 0.4483], ["C", 0.8333, 0.0, 0.4483], ["C", 0.6667, 0.1667, 0.4483], ["C", 0.8333, 0.5, 0.4483], ["C", 0.0, 0.8333, 0.4483], ["C", 0.0, 0.3333, 0.4483], ["Si", 0.1667, 0.6667, 0.4094], ["Si", 0.3333, 0.0, 0.4094], ["Si", 0.1667, 0.1667, 0.4094], ["Si", 0.3333, 0.5, 0.4094], ["Si", 0.5, 0.8333, 0.4094], ["Si", 0.5, 0.3333, 0.4094], ["Si", 0.6667, 0.6667, 0.4094], ["Si", 0.8333, 0.0, 0.4094], ["Si", 0.6667, 0.1667, 0.4094], ["Si", 0.8333, 0.5, 0.4094], ["Si", 0.0, 0.8333, 0.4094], ["Si", 0.0, 0.3333, 0.4094], ["C", 1.0, 0.5, 0.3965], ["C", 0.1667, 0.8333, 0.3965], ["C", 0.0, 0.0, 0.3965], ["C", 0.1667, 0.3333, 0.3965], ["C", 0.3333, 0.6667, 0.3965], ["C", 0.3333, 0.1667, 0.3965], ["C", 0.5, 0.5, 0.3965], ["C", 0.6667, 0.8333, 0.3965], ["C", 0.5, 1.0, 0.3965], ["C", 0.6667, 0.3333, 0.3965], ["C", 0.8333, 0.6667, 0.3965], ["C", 0.8333, 0.1667, 0.3965], ["Si", 1.0, 0.5, 0.3575], ["Si", 0.1667, 0.8333, 0.3575], ["Si", 0.0, 0.0, 0.3575], ["Si", 0.1667, 0.3333, 0.3575], ["Si", 0.3333, 0.6667, 0.3575], ["Si", 0.3333, 0.1667, 0.3575], ["Si", 0.5, 0.5, 0.3575], ["Si", 0.6667, 0.8333, 0.3575], ["Si", 0.5, 1.0, 0.3575], ["Si", 0.6667, 0.3333, 0.3575], ["Si", 0.8333, 0.6667, 0.3575], ["Si", 0.8333, 0.1667, 0.3575], ["C", 0.1667, 0.6667, 0.3445], ["C", 0.3333, 0.0, 0.3445], ["C", 0.1667, 0.1667, 0.3445], ["C", 0.3333, 0.5, 0.3445], ["C", 0.5, 0.8333, 0.3445], ["C", 0.5, 0.3333, 0.3445], ["C", 0.6667, 0.6667, 0.3445], ["C", 0.8333, 0.0, 0.3445], ["C", 0.6667, 0.1667, 0.3445], ["C", 0.8333, 0.5, 0.3445], ["C", 0.0, 0.8333, 0.3445], ["C", 0.0, 0.3333, 0.3445], ["H", 0.1667, 0.6667, 0.3224], ["H", 0.3333, 0.0, 0.3224], ["H", 0.1667, 0.1667, 0.3224], ["H", 0.3333, 0.5, 0.3224], ["H", 0.5, 0.8333, 0.3224], ["H", 0.5, 0.3333, 0.3224], ["H", 0.6667, 0.6667, 0.3224], ["H", 0.8333, 0.0, 0.3224], ["H", 0.6667, 0.1667, 0.3224], ["H", 0.8333, 0.5, 0.3224], ["H", 0.0, 0.8333, 0.3224], ["H", 0.0, 0.3333, 0.3224], ["Si", 0.9997, 0.5038, 0.0005], ["Si", 0.1675, 0.838, 0.0005], ["Si", 0.0012, 0.0035, 0.0001], ["Si", 0.1658, 0.3368, 0.9998], ["Si", 0.3402, 0.674, 0.001], ["Si", 0.3338, 0.1696, 0.9998], ["Si", 0.4977, 0.5015, 0.9996], ["Si", 0.6712, 0.8404, 0.9989], ["Si", 0.5012, 0.0053, 1.0], ["Si", 0.662, 0.3345, 0.9981], ["Si", 0.8341, 0.6716, 0.9995], ["Si", 0.8319, 0.1744, 0.998], ["C", 0.1689, 0.6711, 0.0129], ["C", 0.3336, 0.003, 0.0131], ["C", 0.1677, 0.1703, 0.0126], ["C", 0.3338, 0.5038, 0.0133], ["C", 0.5036, 0.8399, 0.0129], ["C", 0.4993, 0.336, 0.0128], ["C", 0.6663, 0.669, 0.0122], ["C", 0.8363, 0.0077, 0.0123], ["C", 0.6655, 0.1711, 0.0126], ["C", 0.8311, 0.5017, 0.0116], ["C", 0.0006, 0.836, 0.0133], ["C", 0.9992, 0.337, 0.013], ["Si", 0.1671, 0.6673, 0.052], ["Si", 0.3335, 0.0006, 0.0519], ["Si", 0.1668, 0.1674, 0.0517], ["Si", 0.3335, 0.5005, 0.0519], ["Si", 0.5009, 0.8347, 0.0518], ["Si", 0.5001, 0.3337, 0.0517], ["Si", 0.6666, 0.667, 0.0514], ["Si", 0.8339, 0.0018, 0.0513], ["Si", 0.6666, 0.1676, 0.0515], ["Si", 0.8323, 0.4997, 0.0513], ["Si", 1.0, 0.8337, 0.052], ["Si", 0.9995, 0.3335, 0.0517], ["C", 0.1667, 0.5, 0.0648], ["C", 0.3333, 0.8333, 0.0648], ["C", 0.1667, 1.0, 0.0648], ["C", 0.3333, 0.3333, 0.0648], ["C", 0.5, 0.6667, 0.0648], ["C", 0.5, 0.1667, 0.0648], ["C", 0.6667, 0.5, 0.0648], ["C", 0.8333, 0.8333, 0.0648], ["C", 0.6667, 1.0, 0.0648], ["C", 0.8333, 0.3333, 0.0648], ["C", 0.0, 0.6667, 0.0648], ["C", 0.0, 0.1667, 0.0648], ["Si", 0.1667, 0.5, 0.1039], ["Si", 0.3333, 0.8333, 0.1039], ["Si", 0.1667, 1.0, 0.1039], ["Si", 0.3333, 0.3333, 0.1039], ["Si", 0.5, 0.6667, 0.1039], ["Si", 0.5, 0.1667, 0.1039], ["Si", 0.6667, 0.5, 0.1039], ["Si", 0.8333, 0.8333, 0.1039], ["Si", 0.6667, 1.0, 0.1039], ["Si", 0.8333, 0.3333, 0.1039], ["Si", 0.0, 0.6667, 0.1039], ["Si", 0.0, 0.1667, 0.1039], ["C", 0.1667, 0.6667, 0.1169], ["C", 0.3333, 0.0, 0.1169], ["C", 0.1667, 0.1667, 0.1169], ["C", 0.3333, 0.5, 0.1169], ["C", 0.5, 0.8333, 0.1169], ["C", 0.5, 0.3333, 0.1169], ["C", 0.6667, 0.6667, 0.1169], ["C", 0.8333, 0.0, 0.1169], ["C", 0.6667, 0.1667, 0.1169], ["C", 0.8333, 0.5, 0.1169], ["C", 0.0, 0.8333, 0.1169], ["C", 0.0, 0.3333, 0.1169], ["Si", 0.1667, 0.6667, 0.1558], ["Si", 0.3333, 0.0, 0.1558], ["Si", 0.1667, 0.1667, 0.1558], ["Si", 0.3333, 0.5, 0.1558], ["Si", 0.5, 0.8333, 0.1558], ["Si", 0.5, 0.3333, 0.1558], ["Si", 0.6667, 0.6667, 0.1558], ["Si", 0.8333, 0.0, 0.1558], ["Si", 0.6667, 0.1667, 0.1558], ["Si", 0.8333, 0.5, 0.1558], ["Si", 0.0, 0.8333, 0.1558], ["Si", 0.0, 0.3333, 0.1558], ["C", 1.0, 0.5, 0.1687], ["C", 0.1667, 0.8333, 0.1687], ["C", 0.0, 0.0, 0.1687], ["C", 0.1667, 0.3333, 0.1687], ["C", 0.3333, 0.6667, 0.1687], ["C", 0.3333, 0.1667, 0.1687], ["C", 0.5, 0.5, 0.1687], ["C", 0.6667, 0.8333, 0.1687], ["C", 0.5, 1.0, 0.1687], ["C", 0.6667, 0.3333, 0.1687], ["C", 0.8333, 0.6667, 0.1687], ["C", 0.8333, 0.1667, 0.1687], ["Si", 1.0, 0.5, 0.2077], ["Si", 0.1667, 0.8333, 0.2077], ["Si", 0.0, 0.0, 0.2077], ["Si", 0.1667, 0.3333, 0.2077], ["Si", 0.3333, 0.6667, 0.2077], ["Si", 0.3333, 0.1667, 0.2077], ["Si", 0.5, 0.5, 0.2077], ["Si", 0.6667, 0.8333, 0.2077], ["Si", 0.5, 1.0, 0.2077], ["Si", 0.6667, 0.3333, 0.2077], ["Si", 0.8333, 0.6667, 0.2077], ["Si", 0.8333, 0.1667, 0.2077], ["C", 0.1667, 0.6667, 0.2207], ["C", 0.3333, 0.0, 0.2207], ["C", 0.1667, 0.1667, 0.2207], ["C", 0.3333, 0.5, 0.2207], ["C", 0.5, 0.8333, 0.2207], ["C", 0.5, 0.3333, 0.2207], ["C", 0.6667, 0.6667, 0.2207], ["C", 0.8333, 0.0, 0.2207], ["C", 0.6667, 0.1667, 0.2207], ["C", 0.8333, 0.5, 0.2207], ["C", 0.0, 0.8333, 0.2207], ["C", 0.0, 0.3333, 0.2207], ["H", 0.1667, 0.6667, 0.2428], ["H", 0.3333, 0.0, 0.2428], ["H", 0.1667, 0.1667, 0.2428], ["H", 0.3333, 0.5, 0.2428], ["H", 0.5, 0.8333, 0.2428], ["H", 0.5, 0.3333, 0.2428], ["H", 0.6667, 0.6667, 0.2428], ["H", 0.8333, 0.0, 0.2428], ["H", 0.6667, 0.1667, 0.2428], ["H", 0.8333, 0.5, 0.2428], ["H", 0.0, 0.8333, 0.2428], ["H", 0.0, 0.3333, 0.2428], ["O", 0.5186, 0.7243, 0.6515], ["Ta", 0.9919, 0.5346, 0.902], ["N", 0.3263, 0.6587, 0.6011], ["N", 0.1462, 0.4985, 0.9113], ["O", 0.6766, 0.8465, 0.9664], ["O", 0.8246, 0.7418, 0.8634], ["O", 0.84, 0.4805, 0.6768], ["O", 0.1697, 0.9941, 0.921], ["O", 0.3436, 0.6741, 0.9663], ["O", 0.6512, 0.0232, 0.7253], ["N", 0.9995, 0.5809, 0.8624], ["O", 0.3907, 0.1297, 0.7863], ["Ba", 0.5732, 0.7512, 0.9245], ["O", 0.6251, 0.5306, 0.8133], ["O", 0.9499, 0.0815, 0.6914], ["N", 0.1619, 0.3476, 0.9647], ["N", 0.2218, 0.4043, 0.6518], ["O", 0.6938, 0.9227, 0.779], ["Ba", 0.3558, 0.9945, 0.6944], ["Ta", 0.3215, 0.0165, 0.6249], ["O", 0.351, 0.8617, 0.6447], ["Ta", 0.4629, 0.3459, 0.9373], ["O", 0.4971, 0.8719, 0.8313], ["Ba", 0.6035, 0.1056, 0.7975], ["Ta", 0.788, 0.5753, 0.7017], ["O", 0.2243, 0.4737, 0.8022], ["Ba", 0.3727, 0.5337, 0.6915], ["Ta", 0.2866, 0.4558, 0.6159], ["Ta", 0.0032, 0.7656, 0.8562], ["Ba", 0.6792, 0.7815, 0.8248], ["Ba", 0.2507, 0.7091, 0.8224], ["O", 0.4997, 0.1596, 0.6436], ["Ba", 0.144, 0.9696, 0.7757], ["N", 0.1382, 0.2957, 0.5972], ["N", 0.7911, 0.8214, 0.7304], ["O", 0.4483, 0.7145, 0.7423], ["O", 0.1742, 0.9322, 0.8676], ["O", 0.8134, 0.1646, 0.5986], ["O", 0.6791, 0.3377, 0.5994], ["O", 0.0803, 0.1541, 0.8707], ["Ta", 0.2296, 0.1391, 0.8861], ["O", 0.9088, 0.3258, 0.7904], ["O", 0.0018, 0.4948, 0.5991], ["Ba", 0.8648, 0.2705, 0.7038], ["O", 0.8622, 0.8698, 0.9178], ["O", 0.5959, 0.4889, 0.9151], ["Ba", 0.3721, 0.3179, 0.8126], ["O", 0.6, 0.5118, 0.6924], ["Ba", 0.6707, 0.5952, 0.636], ["Ta", 0.1759, 0.514, 0.9501], ["O", 0.2309, 0.724, 0.7077], ["O", 0.3401, 0.1664, 0.966], ["O", 0.1911, 0.9995, 0.651], ["Ta", 0.9757, 0.8367, 0.9401], ["O", 0.9954, 0.6987, 0.9166], ["O", 0.6427, 0.3284, 0.964], ["O", 0.6741, 0.0553, 0.9133], ["O", 0.647, 0.8344, 0.6006], ["Ta", 0.0851, 0.3547, 0.777], ["O", 0.0136, 0.7774, 0.8178], ["N", 0.5121, 0.0048, 0.6018], ["O", 0.8116, 0.5065, 0.7348], ["O", 0.007, 0.9927, 0.9664], ["O", 0.1733, 0.8502, 0.9659], ["O", 0.1816, 0.7293, 0.7698], ["Ta", 0.6489, 0.8701, 0.7434], ["O", 0.3847, 0.219, 0.8611], ["O", 0.4916, 0.0106, 0.9657], ["O", 0.7685, 0.1812, 0.6523], ["Ba", 0.8294, 0.5337, 0.7888], ["N", 0.4683, 0.4749, 0.602], ["Ta", 0.2425, 0.6561, 0.7417], ["Ba", 0.9942, 0.1371, 0.6383], ["O", 0.4824, 0.4857, 0.9658], ["O", 0.1319, 0.9785, 0.7213], ["Ba", 0.0543, 0.6473, 0.6385], ["Ba", 0.9396, 0.293, 0.8494], ["Ta", 0.6978, 0.2066, 0.9367], ["O", 0.9082, 0.766, 0.6822], ["O", 0.8514, 0.6897, 0.9658], ["Ba", 0.9813, 0.1549, 0.9265], ["O", 0.3239, 0.1482, 0.5977], ["N", 0.8209, 0.3581, 0.909], ["O", 0.1879, 0.855, 0.599], ["O", 0.017, 0.5203, 0.9662], ["Ba", 0.499, 0.0306, 0.8722], ["Ta", 0.953, 0.9253, 0.7063], ["Ta", 0.4742, 0.8083, 0.6229], ["O", 0.8576, 0.6846, 0.6], ["Ba", 0.6578, 0.4368, 0.8679], ["O", 0.3519, 0.8685, 0.9162], ["Ta", 0.6674, 0.1831, 0.6218], ["Ta", 0.3339, 0.9851, 0.9404], ["N", 0.8187, 0.1946, 0.9634], ["O", 0.0952, 0.1889, 0.7783], ["N", 0.3011, 0.2881, 0.9134], ["O", 0.6991, 0.2397, 0.8421], ["O", 0.4844, 0.1707, 0.9218], ["N", 0.1309, 0.4496, 0.7404]]}, "structure_after_r2scan": {"lattice_angstrom": [[9.228, 5.328, 0.0], [-9.228, 5.328, 0.0], [0.0, 0.0, 48.486]], "sites_fractional": [["Si", 0.9962, 0.4975, 0.567], ["Si", 0.169, 0.8339, 0.5667], ["Si", 0.9994, 0.9988, 0.5576], ["Si", 0.1574, 0.327, 0.5636], ["Si", 0.3269, 0.6624, 0.5653], ["Si", 0.3307, 0.1625, 0.5656], ["Si", 0.4921, 0.4939, 0.5682], ["Si", 0.66, 0.8287, 0.5666], ["Si", 0.4998, 0.9992, 0.5657], ["Si", 0.6666, 0.336, 0.5657], ["Si", 0.8322, 0.6671, 0.5673], ["Si", 0.8304, 0.1703, 0.5651], ["C", 0.163, 0.6661, 0.553], ["C", 0.3333, 0.9985, 0.5525], ["C", 0.1668, 0.1641, 0.551], ["C", 0.3287, 0.497, 0.5522], ["C", 0.4968, 0.8313, 0.5527], ["C", 0.4968, 0.3308, 0.5535], ["C", 0.6628, 0.6641, 0.554], ["C", 0.8299, 0.9989, 0.5537], ["C", 0.6637, 0.1668, 0.5523], ["C", 0.8316, 0.5011, 0.5529], ["C", 0.0008, 0.8321, 0.5528], ["C", 0.9944, 0.3317, 0.5514], ["Si", 0.1662, 0.6665, 0.5139], ["Si", 0.3341, 0.9996, 0.5136], ["Si", 0.1678, 0.1667, 0.5121], ["Si", 0.3329, 0.5002, 0.5136], ["Si", 0.4988, 0.8322, 0.5136], ["Si", 0.5, 0.3332, 0.514], ["Si", 0.665, 0.665, 0.5144], ["Si", 0.8322, 0.9996, 0.5128], ["Si", 0.6661, 0.1674, 0.5134], ["Si", 0.8327, 0.4999, 0.514], ["Si", 0.0004, 0.8322, 0.5129], ["Si", 0.9987, 0.3339, 0.5132], ["C", 0.1667, 0.5, 0.5004], ["C", 0.3333, 0.8333, 0.5004], ["C", 0.1667, 1.0, 0.5004], ["C", 0.3333, 0.3333, 0.5004], ["C", 0.5, 0.6667, 0.5004], ["C", 0.5, 0.1667, 0.5004], ["C", 0.6667, 0.5, 0.5004], ["C", 0.8333, 0.8333, 0.5004], ["C", 0.6667, 1.0, 0.5004], ["C", 0.8333, 0.3333, 0.5004], ["C", 0.0, 0.6667, 0.5004], ["C", 0.0, 0.1667, 0.5004], ["Si", 0.1667, 0.5, 0.4613], ["Si", 0.3333, 0.8333, 0.4613], ["Si", 0.1667, 1.0, 0.4613], ["Si", 0.3333, 0.3333, 0.4613], ["Si", 0.5, 0.6667, 0.4613], ["Si", 0.5, 0.1667, 0.4613], ["Si", 0.6667, 0.5, 0.4613], ["Si", 0.8333, 0.8333, 0.4613], ["Si", 0.6667, 1.0, 0.4613], ["Si", 0.8333, 0.3333, 0.4613], ["Si", 0.0, 0.6667, 0.4613], ["Si", 0.0, 0.1667, 0.4613], ["C", 0.1667, 0.6667, 0.4483], ["C", 0.3333, 0.0, 0.4483], ["C", 0.1667, 0.1667, 0.4483], ["C", 0.3333, 0.5, 0.4483], ["C", 0.5, 0.8333, 0.4483], ["C", 0.5, 0.3333, 0.4483], ["C", 0.6667, 0.6667, 0.4483], ["C", 0.8333, 0.0, 0.4483], ["C", 0.6667, 0.1667, 0.4483], ["C", 0.8333, 0.5, 0.4483], ["C", 0.0, 0.8333, 0.4483], ["C", 0.0, 0.3333, 0.4483], ["Si", 0.1667, 0.6667, 0.4094], ["Si", 0.3333, 0.0, 0.4094], ["Si", 0.1667, 0.1667, 0.4094], ["Si", 0.3333, 0.5, 0.4094], ["Si", 0.5, 0.8333, 0.4094], ["Si", 0.5, 0.3333, 0.4094], ["Si", 0.6667, 0.6667, 0.4094], ["Si", 0.8333, 0.0, 0.4094], ["Si", 0.6667, 0.1667, 0.4094], ["Si", 0.8333, 0.5, 0.4094], ["Si", 0.0, 0.8333, 0.4094], ["Si", 0.0, 0.3333, 0.4094], ["C", 1.0, 0.5, 0.3965], ["C", 0.1667, 0.8333, 0.3965], ["C", 0.0, 0.0, 0.3965], ["C", 0.1667, 0.3333, 0.3965], ["C", 0.3333, 0.6667, 0.3965], ["C", 0.3333, 0.1667, 0.3965], ["C", 0.5, 0.5, 0.3965], ["C", 0.6667, 0.8333, 0.3965], ["C", 0.5, 1.0, 0.3965], ["C", 0.6667, 0.3333, 0.3965], ["C", 0.8333, 0.6667, 0.3965], ["C", 0.8333, 0.1667, 0.3965], ["Si", 1.0, 0.5, 0.3575], ["Si", 0.1667, 0.8333, 0.3575], ["Si", 0.0, 0.0, 0.3575], ["Si", 0.1667, 0.3333, 0.3575], ["Si", 0.3333, 0.6667, 0.3575], ["Si", 0.3333, 0.1667, 0.3575], ["Si", 0.5, 0.5, 0.3575], ["Si", 0.6667, 0.8333, 0.3575], ["Si", 0.5, 1.0, 0.3575], ["Si", 0.6667, 0.3333, 0.3575], ["Si", 0.8333, 0.6667, 0.3575], ["Si", 0.8333, 0.1667, 0.3575], ["C", 0.1667, 0.6667, 0.3445], ["C", 0.3333, 0.0, 0.3445], ["C", 0.1667, 0.1667, 0.3445], ["C", 0.3333, 0.5, 0.3445], ["C", 0.5, 0.8333, 0.3445], ["C", 0.5, 0.3333, 0.3445], ["C", 0.6667, 0.6667, 0.3445], ["C", 0.8333, 0.0, 0.3445], ["C", 0.6667, 0.1667, 0.3445], ["C", 0.8333, 0.5, 0.3445], ["C", 0.0, 0.8333, 0.3445], ["C", 0.0, 0.3333, 0.3445], ["H", 0.1667, 0.6667, 0.3224], ["H", 0.3333, 0.0, 0.3224], ["H", 0.1667, 0.1667, 0.3224], ["H", 0.3333, 0.5, 0.3224], ["H", 0.5, 0.8333, 0.3224], ["H", 0.5, 0.3333, 0.3224], ["H", 0.6667, 0.6667, 0.3224], ["H", 0.8333, 0.0, 0.3224], ["H", 0.6667, 0.1667, 0.3224], ["H", 0.8333, 0.5, 0.3224], ["H", 0.0, 0.8333, 0.3224], ["H", 0.0, 0.3333, 0.3224], ["Si", 1.0, 0.5009, 0.0007], ["Si", 0.168, 0.835, 0.0008], ["Si", 0.0014, 0.9996, 0.0001], ["Si", 0.1655, 0.334, 0.0], ["Si", 0.3397, 0.6705, 0.0012], ["Si", 0.3339, 0.1663, 0.9997], ["Si", 0.4976, 0.4978, 0.9996], ["Si", 0.6706, 0.8368, 0.9992], ["Si", 0.5011, 0.0016, 0.0005], ["Si", 0.6624, 0.3312, 0.9982], ["Si", 0.8339, 0.6685, 0.9999], ["Si", 0.8322, 0.1705, 0.9983], ["C", 0.1689, 0.6684, 0.0129], ["C", 0.3338, 0.0004, 0.0132], ["C", 0.1678, 0.1674, 0.0124], ["C", 0.3342, 0.501, 0.0132], ["C", 0.5032, 0.8366, 0.013], ["C", 0.4996, 0.3331, 0.0127], ["C", 0.666, 0.666, 0.0122], ["C", 0.8366, 0.0043, 0.0122], ["C", 0.6657, 0.1682, 0.0126], ["C", 0.8312, 0.4989, 0.0116], ["C", 0.0009, 0.8331, 0.0134], ["C", 0.999, 0.3342, 0.0131], ["Si", 0.1671, 0.6669, 0.052], ["Si", 0.3334, 0.0002, 0.052], ["Si", 0.1668, 0.1669, 0.0516], ["Si", 0.3335, 0.5, 0.0519], ["Si", 0.5007, 0.834, 0.0519], ["Si", 0.5001, 0.3331, 0.0516], ["Si", 0.6664, 0.6663, 0.0514], ["Si", 0.8341, 0.0012, 0.0513], ["Si", 0.6665, 0.167, 0.0516], ["Si", 0.8322, 0.4991, 0.0514], ["Si", 0.0, 0.8333, 0.052], ["Si", 0.9994, 0.3329, 0.0517], ["C", 0.1667, 0.5, 0.0648], ["C", 0.3333, 0.8333, 0.0648], ["C", 0.1667, 1.0, 0.0648], ["C", 0.3333, 0.3333, 0.0648], ["C", 0.5, 0.6667, 0.0648], ["C", 0.5, 0.1667, 0.0648], ["C", 0.6667, 0.5, 0.0648], ["C", 0.8333, 0.8333, 0.0648], ["C", 0.6667, 1.0, 0.0648], ["C", 0.8333, 0.3333, 0.0648], ["C", 0.0, 0.6667, 0.0648], ["C", 0.0, 0.1667, 0.0648], ["Si", 0.1667, 0.5, 0.1039], ["Si", 0.3333, 0.8333, 0.1039], ["Si", 0.1667, 1.0, 0.1039], ["Si", 0.3333, 0.3333, 0.1039], ["Si", 0.5, 0.6667, 0.1039], ["Si", 0.5, 0.1667, 0.1039], ["Si", 0.6667, 0.5, 0.1039], ["Si", 0.8333, 0.8333, 0.1039], ["Si", 0.6667, 1.0, 0.1039], ["Si", 0.8333, 0.3333, 0.1039], ["Si", 0.0, 0.6667, 0.1039], ["Si", 0.0, 0.1667, 0.1039], ["C", 0.1667, 0.6667, 0.1169], ["C", 0.3333, 0.0, 0.1169], ["C", 0.1667, 0.1667, 0.1169], ["C", 0.3333, 0.5, 0.1169], ["C", 0.5, 0.8333, 0.1169], ["C", 0.5, 0.3333, 0.1169], ["C", 0.6667, 0.6667, 0.1169], ["C", 0.8333, 0.0, 0.1169], ["C", 0.6667, 0.1667, 0.1169], ["C", 0.8333, 0.5, 0.1169], ["C", 0.0, 0.8333, 0.1169], ["C", 0.0, 0.3333, 0.1169], ["Si", 0.1667, 0.6667, 0.1558], ["Si", 0.3333, 0.0, 0.1558], ["Si", 0.1667, 0.1667, 0.1558], ["Si", 0.3333, 0.5, 0.1558], ["Si", 0.5, 0.8333, 0.1558], ["Si", 0.5, 0.3333, 0.1558], ["Si", 0.6667, 0.6667, 0.1558], ["Si", 0.8333, 0.0, 0.1558], ["Si", 0.6667, 0.1667, 0.1558], ["Si", 0.8333, 0.5, 0.1558], ["Si", 0.0, 0.8333, 0.1558], ["Si", 0.0, 0.3333, 0.1558], ["C", 1.0, 0.5, 0.1687], ["C", 0.1667, 0.8333, 0.1687], ["C", 0.0, 0.0, 0.1687], ["C", 0.1667, 0.3333, 0.1687], ["C", 0.3333, 0.6667, 0.1687], ["C", 0.3333, 0.1667, 0.1687], ["C", 0.5, 0.5, 0.1687], ["C", 0.6667, 0.8333, 0.1687], ["C", 0.5, 1.0, 0.1687], ["C", 0.6667, 0.3333, 0.1687], ["C", 0.8333, 0.6667, 0.1687], ["C", 0.8333, 0.1667, 0.1687], ["Si", 1.0, 0.5, 0.2077], ["Si", 0.1667, 0.8333, 0.2077], ["Si", 0.0, 0.0, 0.2077], ["Si", 0.1667, 0.3333, 0.2077], ["Si", 0.3333, 0.6667, 0.2077], ["Si", 0.3333, 0.1667, 0.2077], ["Si", 0.5, 0.5, 0.2077], ["Si", 0.6667, 0.8333, 0.2077], ["Si", 0.5, 1.0, 0.2077], ["Si", 0.6667, 0.3333, 0.2077], ["Si", 0.8333, 0.6667, 0.2077], ["Si", 0.8333, 0.1667, 0.2077], ["C", 0.1667, 0.6667, 0.2207], ["C", 0.3333, 0.0, 0.2207], ["C", 0.1667, 0.1667, 0.2207], ["C", 0.3333, 0.5, 0.2207], ["C", 0.5, 0.8333, 0.2207], ["C", 0.5, 0.3333, 0.2207], ["C", 0.6667, 0.6667, 0.2207], ["C", 0.8333, 0.0, 0.2207], ["C", 0.6667, 0.1667, 0.2207], ["C", 0.8333, 0.5, 0.2207], ["C", 0.0, 0.8333, 0.2207], ["C", 0.0, 0.3333, 0.2207], ["H", 0.1667, 0.6667, 0.2428], ["H", 0.3333, 0.0, 0.2428], ["H", 0.1667, 0.1667, 0.2428], ["H", 0.3333, 0.5, 0.2428], ["H", 0.5, 0.8333, 0.2428], ["H", 0.5, 0.3333, 0.2428], ["H", 0.6667, 0.6667, 0.2428], ["H", 0.8333, 0.0, 0.2428], ["H", 0.6667, 0.1667, 0.2428], ["H", 0.8333, 0.5, 0.2428], ["H", 0.0, 0.8333, 0.2428], ["H", 0.0, 0.3333, 0.2428], ["O", 0.5164, 0.7182, 0.6517], ["Ta", 0.9891, 0.5219, 0.9016], ["N", 0.3232, 0.6556, 0.6018], ["N", 0.1432, 0.4868, 0.9108], ["O", 0.6754, 0.8423, 0.9667], ["O", 0.8256, 0.7252, 0.8596], ["O", 0.8812, 0.4805, 0.6869], ["O", 0.1716, 0.9818, 0.9206], ["O", 0.3426, 0.6699, 0.9665], ["O", 0.6933, 0.9931, 0.721], ["N", 0.996, 0.5649, 0.8617], ["O", 0.392, 0.0942, 0.7847], ["Ba", 0.577, 0.7429, 0.925], ["O", 0.6059, 0.4914, 0.8153], ["O", 0.0005, 0.0808, 0.6871], ["N", 0.1606, 0.3449, 0.9648], ["N", 0.2119, 0.4002, 0.6519], ["O", 0.7617, 0.8999, 0.7723], ["Ba", 0.4312, 0.9836, 0.6939], ["Ta", 0.3076, 0.0085, 0.6272], ["O", 0.3516, 0.86, 0.6455], ["Ta", 0.4691, 0.3396, 0.9376], ["O", 0.5097, 0.8471, 0.8302], ["Ba", 0.6, 0.0571, 0.7932], ["Ta", 0.8182, 0.5918, 0.7062], ["O", 0.1557, 0.4133, 0.8088], ["Ba", 0.3839, 0.5065, 0.6909], ["Ta", 0.2866, 0.4562, 0.6165], ["Ta", 0.0052, 0.7486, 0.853], ["Ba", 0.6847, 0.752, 0.82], ["Ba", 0.2544, 0.6843, 0.8233], ["O", 0.4897, 0.1567, 0.6441], ["Ba", 0.1486, 0.9309, 0.7684], ["N", 0.1387, 0.2993, 0.5975], ["N", 0.8695, 0.8152, 0.7206], ["O", 0.5173, 0.6914, 0.7411], ["O", 0.1717, 0.9125, 0.8661], ["O", 0.8084, 0.1652, 0.5988], ["O", 0.6721, 0.3345, 0.6003], ["O", 0.0885, 0.1416, 0.8705], ["Ta", 0.2341, 0.1232, 0.8867], ["O", 0.8894, 0.2661, 0.7735], ["O", 0.9948, 0.4908, 0.5997], ["Ba", 0.9043, 0.263, 0.7042], ["O", 0.8648, 0.859, 0.9177], ["O", 0.6028, 0.4838, 0.9157], ["Ba", 0.3568, 0.2667, 0.8125], ["O", 0.6318, 0.5196, 0.6942], ["Ba", 0.6757, 0.5732, 0.6367], ["Ta", 0.1758, 0.5101, 0.9498], ["O", 0.2998, 0.7149, 0.7092], ["O", 0.3417, 0.1602, 0.9658], ["O", 0.1742, 0.987, 0.6543], ["Ta", 0.9775, 0.8265, 0.9404], ["O", 0.9957, 0.6833, 0.9181], ["O", 0.6428, 0.3201, 0.9639], ["O", 0.6763, 0.0429, 0.9133], ["O", 0.6466, 0.8364, 0.6005], ["Ta", 0.0832, 0.3197, 0.775], ["O", 0.0199, 0.7476, 0.8145], ["N", 0.5036, 0.9999, 0.6025], ["O", 0.8201, 0.5323, 0.7417], ["O", 0.0088, 0.986, 0.9663], ["O", 0.1746, 0.8451, 0.966], ["O", 0.2753, 0.7477, 0.7703], ["Ta", 0.716, 0.8489, 0.7369], ["O", 0.3914, 0.193, 0.862], ["O", 0.4926, 0.0039, 0.9661], ["O", 0.7462, 0.1578, 0.6532], ["Ba", 0.806, 0.4657, 0.7951], ["N", 0.4713, 0.4793, 0.603], ["Ta", 0.3153, 0.6519, 0.7433], ["Ba", 0.9832, 0.1285, 0.6347], ["O", 0.4825, 0.4788, 0.9657], ["O", 0.1923, 0.9644, 0.7132], ["Ba", 0.0683, 0.6288, 0.6413], ["Ba", 0.9495, 0.2759, 0.8511], ["Ta", 0.6984, 0.1949, 0.9365], ["O", 0.9366, 0.743, 0.6737], ["O", 0.8503, 0.684, 0.9662], ["Ba", 0.9865, 0.1464, 0.9271], ["O", 0.3115, 0.1392, 0.5993], ["N", 0.8185, 0.3431, 0.9082], ["O", 0.1815, 0.8491, 0.6006], ["O", 0.0182, 0.5156, 0.9664], ["Ba", 0.5108, 0.0186, 0.871], ["Ta", 0.0295, 0.9253, 0.6928], ["Ta", 0.4761, 0.8042, 0.6229], ["O", 0.8497, 0.6861, 0.5999], ["Ba", 0.6556, 0.4231, 0.8681], ["O", 0.3563, 0.861, 0.916], ["Ta", 0.6567, 0.1745, 0.6218], ["Ta", 0.3374, 0.9766, 0.9404], ["N", 0.8199, 0.1881, 0.9634], ["O", 0.1153, 0.1667, 0.7752], ["N", 0.308, 0.2772, 0.913], ["O", 0.7153, 0.2341, 0.8335], ["O", 0.4875, 0.161, 0.9219], ["N", 0.1853, 0.4482, 0.7435]]}, "definitions": "The barrier for holes is the channel's valence edge less the insulator's, and that for electrons is the insulator's conduction edge less the channel's. By our own rule, the glass's valence edge passes over one filled level for every 20 anions, which in oxides usually puts it 0.2 to 0.7 eV under the highest, and with nitrogen can put it further. Its conduction edge passes over up to as many empty levels that are spread over fewer than ten atoms.", "run_times": ["r²SCAN and HSE06 on the channel's crystal (8 atoms): 8 s on 16 vCPUs (Intel Xeon).", "melt, quench and vibrations of the glass with PET-MAD, 6 runs (93 atoms): 773 to 3,819 s each on 4 vCPUs (AMD EPYC, Intel Xeon).", "r²SCAN relaxation of the glass in the DFT code, 6 runs (93 atoms): 289 to 1,192 s each on 16 vCPUs (Intel Xeon).", "levels of the glass in the DFT code, once with HSE06 and twice with dielectric-dependent PBE0, 6 runs (93 atoms): 392 to 737 s each on 16 vCPUs (Intel Xeon).", "melt and quench of the insulator on the channel with PET-MAD, 10 runs (267 atoms): 1,171 to 1,638 s each on 16 vCPUs (AMD EPYC).", "r²SCAN relaxation of the stack in the DFT code, 10 runs (363 atoms): 217 to 881 s each on 16 vCPUs (Intel Xeon)."]}